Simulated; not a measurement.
{"formula": "CsMnF4·2H2O", "space_group": "C2/c", "property": "band gap and magnetic moments under pressure", "method": {"name": "r²SCAN+U (U = 1.7 eV on Mn), from cells of slightly less and more volume with the shape and atoms relaxed, at 0 K", "program": "dft", "known_error": "In our tests of r²SCAN on nine mostly stiff crystals without moments, the gap's dE/d ln V was on average 1.0 eV from the measured one and its dE/dP 7 meV per GPa, though a soft crystal's error per GPa can be many times that, and those tests say nothing of a magnet's slopes."}, "notes": ["The remaining notes are on the crystal's structure and ground state.", "A measured crystal that otherwise matches it is reported with a distortion to a lower symmetry, which the calculated one lacks.", "In our tests on five chlorides and bromides, the gap in r²SCAN with a U was up to 1.5 eV too narrow. We have tested no fluoride, whose gap may be several eV too narrow.", "r²SCAN+U can choose the wrong magnetic order, or give one to a crystal that really has none."], "caution": "The crystal's structure or ground state is in some doubt; see the notes after the results.", "values": {"gap_slope_with_pressure_meV_per_GPa": -82.9, "gap_slope_with_log_volume_eV": 1.67, "least_direct_gap_slope_with_log_volume_eV": 1.67, "log_moment_slope_with_log_volume": 0.02, "hydrostatic_bulk_modulus_GPa": 20.2}, "structure": {"cell": {"a": 11.971, "b": 6.576, "c": 9.31, "beta": 122.56}, "sites": [["Cs", "4e", 0, 0.2205, 0.25], ["Mn", "4c", 0.25, 0.25, 0], ["O", "8f", 0.1269, 0.3563, 0.7311], ["H", "8f", 0.0465, 0.2831, 0.6474], ["H", "8f", 0.1698, 0.405, 0.6728], ["F", "8f", 0.0968, 0.1675, 0.9885], ["F", "8f", 0.2326, 0.4899, 0.5644]], "relaxed_in": "r²SCAN+U (U = 1.7 eV on Mn)", "starting_structure": "a measured one from the Crystallography Open Database"}, "ground_state": {"method": "r²SCAN+U", "program": "dft", "energy_above_hull_meV_per_atom": 0, "band_gap_eV": 2.32, "magnetic_order": "ferromagnetic", "kind_of_order_is_decided_in_this_method": false}, "notes_on_the_results": {"notes": ["With 2% less and more volume (steps of 0.02 in ln V), and the shape and atoms relaxed, in the same magnetic order, the pressure changes by +0.42 and −0.38 GPa, which is a bulk modulus of 20.2 GPa. Each 1% of volume changes a by 0.11%, b by 0.58% and c by 0.37%, and the angles too.", "The r²SCAN+U gap changes by −32 meV when squeezed and by +35 meV when stretched, so dE/d ln V is 1.67 eV and dE/dP is −82.9 meV per GPa.", "The gap stays direct, so the least direct gap has nearly the same slope.", "The integral of the spin density's size, which is 0.35 μB per atom, changes by −0.05% when squeezed and by +0.05% when stretched, so d ln m/d ln V is 0.02. The net moment doesn't change.", "The remaining notes are on the crystal's structure and ground state.", "The crystal's relaxation began in space group C2 with 24 atoms in the primitive cell, and ended within 0.03 Å of the higher symmetry of space group C2/c.", "The magnetic order is undecided, since the lowest states are too close to rank with confidence.", "The gap depends on the order: in r²SCAN+U and on the same k-points, another state, with opposed spins and no net moment, has a gap that is 0.08 eV wider."]}, "run_times": {"this_property": ["r²SCAN+U relaxation in a fixed cell, 7 runs (24 atoms, 144 k-points, spin-polarised): from 23 s (1 step) to 62 s (5 steps) on 16 vCPUs (AMD EPYC), summing to 5.5 min.", "r²SCAN+U single point with band energies, 3 runs (24 atoms, 144 k-points, bands at 48 k-points, spin-polarised): 27 to 28 s each on 16 vCPUs (AMD EPYC), summing to 83 s.", "Together these used 1.8 vCPU-hours."]}}